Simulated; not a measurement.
{"formula": "Na5LaMo4O16", "space_group": "I4_1/a", "property": "orbital make-up of the electronic states", "method": {"name": "r²SCAN, with Löwdin's projections of the states", "program": "our DFT code", "known_error": "In our tests on 61 crystals, our DFT code and VASP agreed within 0.05 eV on a centre and 1 point on a share nine times in ten, but another choice of orbitals often changes a share by 10 to 60% of itself, and typically moves a centre by 0.1 eV, or by 0.3 for an early metal's d and 0.7 for a metal's p."}, "notes": ["Our DFT code projects the states on free atoms' orbitals, made orthogonal by Löwdin's method, and our own script averages over energy, so counts and shares are approximate.", "A shell's centre is the mean energy of the middle 80% of its filled states, over all its element's atoms, and its marks are the means around their 10% and 90% points. Its count includes its share of the bonds, so a formally empty shell has one too.", "What a shell has below the lowest energy that is counted, as in the 2s bands of N, O and F, is left out, so its count can be short.", "Energies are from the valence-band top, and states are counted down to −12 eV. A shell may have gaps between its marks, so its centre is a mean and needn't be a level. Weight in a distant band can pull a mark far out, and the centre too.", "The shares of the highest filled and the lowest empty state are means over any states that are degenerate with them. Those within 0.3 eV can differ, since a flatter band nearby can outweigh that state.", "The rest of the states lies in shells that aren't named, such as most elements' outer s, or in no orbital, as between the atoms. Most metals' empty p shells aren't projected on, so their neighbours' counts and shares take in part of that weight.", "The d shell of La is wide enough to take in part of the neighbours' states, so its weight in the filled states can be too high.", "The f shell of La is empty in the free atom, so its count is mixed in from other states, and its weight in the filled states depends much on the projection.", "The remaining notes are on the crystal's structure and ground state.", "In a wide-gap oxide of Ti, V, Nb, Ta, Mo or W, the gap in r²SCAN is typically 0 to 15% below the measured edge of absorption, by our tests."], "structure": {"origin_choice": 2, "cell": {"a": 11.581, "c": 11.5}, "sites": [["Na", "4a", 0, 0.25, 0.125], ["Na", "16f", 0.1237, 0.0456, 0.84], ["La", "4b", 0, 0.25, 0.625], ["Mo", "16f", 0.0972, 0.0707, 0.3564], ["O", "16f", 0.0274, 0.3986, 0.2732], ["O", "16f", 0.0601, 0.3665, 0.7976], ["O", "16f", 0.0875, 0.4372, 0.5646], ["O", "16f", 0.1797, 0.4661, 0.987]], "relaxed_in": "r²SCAN", "starting_structure": "a calculated one from the Materials Project"}, "values": {"filled_shells": {"La 5d": {"electrons_per_atom": 1.1, "centre_eV": -2.59, "lower_mark_eV": -4.0, "upper_mark_eV": -0.7}, "La 4f": {"electrons_per_atom": 0.2, "centre_eV": -1.55, "lower_mark_eV": -3.4, "upper_mark_eV": -0.4}, "Mo 4d": {"electrons_per_atom": 3.4, "centre_eV": -3.4, "lower_mark_eV": -4.0, "upper_mark_eV": -2.7}, "O 2p": {"electrons_per_atom": 4.8, "centre_eV": -1.67, "lower_mark_eV": -3.7, "upper_mark_eV": -0.3}}, "shares_within_0.3_eV_of_the_valence_band_top_percent": {"O 2p": 97, "the rest": 2}, "shares_within_0.3_eV_of_the_conduction_band_bottom_percent": {"Mo 4d": 55, "O 2p": 33, "La 5d": 3, "La 4f": 2, "the rest": 8}, "shares_of_the_highest_filled_state_percent": {"O 2p": 98, "the rest": 2}, "shares_of_the_lowest_empty_state_percent": {"Mo 4d": 54, "O 2p": 29, "La 5d": 5, "La 4f": 1, "the rest": 11}}, "ground_state": {"method": "r²SCAN", "program": "our DFT code", "energy_above_hull_meV_per_atom": 6, "magnetic_order": "none"}, "run_times": {"this_property": ["Our DFT code, r²SCAN single point with density of states (52 atoms, 3×3×3 k-mesh, 7×7×7 k-mesh for the density of states): 1.7 min on 16 vCPUs (AMD EPYC)."]}}